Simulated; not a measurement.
{"formula": "Mn2CoPtN", "space_group": "P4/mmm", "property": "a calculation that gave no result", "of": {"calculation": "magnetocrystalline anisotropy", "settings": {"functional": "r2SCAN", "self-consistent": false}}, "method": {"name": "magnetocrystalline anisotropy, for the crystal as relaxed in r²SCAN", "program": "dft"}, "notes": ["The remaining notes are on the crystal's structure and ground state.", "r²SCAN can give a metal moments that are too large, or that the real one lacks, and can choose the wrong order.", "r²SCAN's large moments on Mn made several metals' volumes over 5% too large in our tests.", "r²SCAN puts the magnetic metals Cr, Fe and Co too low in energy beside many of their compounds, so this crystal's energy above the hull may be too high."], "caution": "The crystal's structure or ground state is in some doubt; see the notes after the results.", "structure": {"cell": {"a": 4.027, "c": 3.701}, "sites": [["Mn", "2e", 0, 0.5, 0.5], ["Co", "1a", 0, 0, 0], ["Pt", "1c", 0.5, 0.5, 0], ["N", "1b", 0, 0, 0.5]], "relaxed_in": "r²SCAN", "starting_structure": "a calculated one from the Alexandria database"}, "ground_state": {"method": "r²SCAN", "program": "dft", "energy_above_hull_meV_per_atom": 65, "magnetic_order": "antiferromagnetic"}, "notes_on_the_results": {"notes": ["The anisotropy is not settled, since the spins' response to spin–orbit coupling comes out unstable. An unstable response may be the method's fault, or the calculated collinear order may be no minimum.", "The remaining notes are on the crystal's structure and ground state.", "In its magnetic order, a distortion strains the crystal by up to 0.2% and shifts atoms by up to 0.10 Å, which is averaged out in the structure that is given."]}, "run_times": {"this_calculation": ["r²SCAN single point with force-theorem magnetic anisotropy, stopped by an error, 3 runs (10 atoms, 432 k-points, spin-polarised): 69 s to 2.4 min each on 16 vCPUs (AMD EPYC), summing to 4.8 min."]}}